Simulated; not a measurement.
{"formula": "Ca3YGa4", "space_group": "P4/mmm", "property": "orbital make-up of the electronic states", "method": {"name": "r²SCAN, with Löwdin's projections of the states", "program": "our DFT code", "known_error": "In our tests on 61 crystals, our DFT code and VASP agreed within 0.05 eV on a centre and 1 point on a share nine times in ten, but another choice of orbitals often changes a share by 10 to 60% of itself, and typically moves a centre by 0.1 eV, or by 0.3 for an early metal's d and 0.7 for a metal's p."}, "notes": ["Our DFT code projects the states on free atoms' orbitals, made orthogonal by Löwdin's method, and our own script averages over energy, so counts and shares are approximate.", "A shell's centre is the mean energy of the middle 80% of its filled states, over all its element's atoms, and its marks are the means around their 10% and 90% points. Its count includes its share of the bonds, so a formally empty shell has one too.", "Energies are from the Fermi level, and states are counted down to −17 eV. A shell may have gaps between its marks, so its centre is a mean and needn't be a level. Weight in a distant band can pull a mark far out, and the centre too.", "Densities of states are of both spins, and are converged to about 5%, except beside narrow peaks and in dips. Those at the Fermi level are averaged over about 0.1 eV, so beside a steep edge they take in its tail.", "The rest of the states lies in shells that aren't named, such as most elements' outer s, or in no orbital, as between the atoms. Most metals' empty p shells aren't projected on, so their neighbours' counts and shares take in part of that weight.", "The empty d shell of Ca is projected on for the shares, and not for the counts.", "The d shells of Ca and Y are wide enough to take in part of the neighbours' states, so their weight in the filled states and at the Fermi level can be too high."], "values": {"filled_shells": {"Y 4d": {"electrons_per_atom": 2.1, "centre_eV": -2.24, "lower_mark_eV": -6.1, "upper_mark_eV": -0.3}, "Ga 4s": {"electrons_per_atom": 1.5, "centre_eV": -6.0, "lower_mark_eV": -7.3, "upper_mark_eV": -3.2}, "Ga 4p": {"electrons_per_atom": 2.6, "centre_eV": -1.62, "lower_mark_eV": -4.4, "upper_mark_eV": -0.4}}, "states_at_the_fermi_level_per_eV_per_atom": 0.47, "mean_states_per_eV_per_atom_in_ranges_from_the_fermi_level": {"−1.5 to 0 eV": 0.55, "−0.3 to 0 eV": 0.47, "0 to 0.3 eV": 0.41, "0 to 1.5 eV": 0.5}, "shares_at_the_fermi_level_percent": {"Ga 4p": 45, "Ca 3d": 24, "Y 4d": 24, "Ga 4s": 4, "the rest": 3}, "states_at_the_fermi_level_per_eV_per_atom_of_its_element": {"Ca 3d": 0.3, "Y 4d": 0.89, "Ga 4s": 0.039, "Ga 4p": 0.43}}, "structure": {"cell": {"a": 3.616, "c": 14.585}, "sites": [["Ca", "1a", 0, 0, 0], ["Ca", "2g", 0, 0, 0.2526], ["Y", "1b", 0, 0, 0.5], ["Ga", "2h", 0.5, 0.5, 0.1274], ["Ga", "2h", 0.5, 0.5, 0.3811]], "relaxed_in": "r²SCAN", "starting_structure": "a calculated one from the Alexandria database"}, "ground_state": {"method": "r²SCAN", "program": "our DFT code", "energy_above_hull_meV_per_atom": 69, "magnetic_order": "none"}, "notes_on_the_results": {"notes": ["Within 1.5 eV of the Fermi level the density of states, per eV and atom and averaged over about 0.1 eV, is highest (0.78) at the lower end of that range. Within 1.5 eV of the Fermi level it is lowest (0.38) at +0.25 eV."]}, "run_times": {"this_property": ["Our DFT code, r²SCAN single point with density of states, 2 runs (8 atoms, 300 k-points, 1,620-point k-mesh for the density of states): 13 to 16 s each on 16 vCPUs (AMD EPYC).", "Of these, the runs added for the analysis of the shells (methods run: r²SCAN) used 3.5 vCPU-minutes.", "Of these, the runs added for the analysis of the Fermi level (methods run: r²SCAN) used 4.3 vCPU-minutes.", "A calculation may also rest on runs that weren't added for it."]}}